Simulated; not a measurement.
{"formula": "AgTe5", "space_group": "Cmcm", "property": "plasma frequency and Fermi velocity", "method": {"name": "r²SCAN+rVV10", "program": "The DFT code and BoltzTraP2 26.3.1", "known_error": "In our tests on 28 metals, its plasma frequencies missed the measured ones by 13% in the median and were mostly too high, most of all in the magnets Fe and FeSn, at 1.7 and 2.6 times the measured."}, "notes": ["BoltzTraP2 interpolated the bands from 5324 irreducible k-points. The sums over the Fermi surface are at 300 K, without spin–orbit coupling. The plasma frequency is Drude's, unscreened. All electrons are taken to have one mean free path λ, which isn't calculated. Correlations that make electrons heavier are left out."], "structure": {"cell": {"a": 6.099, "b": 8.587, "c": 13.457}, "sites": [["Ag", "4c", 0, 0.1241, 0.25], ["Te", "4c", 0, 0.6183, 0.25], ["Te", "8f", 0, 0.1151, 0.5968], ["Te", "8f", 0, 0.3628, 0.0979]], "relaxed_in": "r²SCAN+rVV10", "starting_structure": "a calculated one from the Alexandria database"}, "values": {"plasma_frequency_eV": 5.43, "rms_fermi_velocity_1e5_m_per_s": 7.91, "resistivity_times_mean_free_path_1e-16_ohm_m2": 14.7, "lowest_plasma_frequency_eV": 4.57, "highest_plasma_frequency_eV": 6.35, "resistivity_times_mean_free_path_along_best_axis_1e-16_ohm_m2": 13.2, "resistivity_times_mean_free_path_along_worst_axis_1e-16_ohm_m2": 17.1}, "ground_state": {"method": "r²SCAN+rVV10", "program": "dft", "energy_above_hull_meV_per_atom": 22, "magnetic_order": "none"}, "notes_on_the_results": {"notes": ["The plasma frequency is 6.35 eV along a, 5.21 along c and 4.57 along b, with a root mean square of 5.43. On their own k-mesh, these sums have 0.53 states per eV and atom at the Fermi level.", "The resistivity times λ is 13.2 × 10⁻¹⁶ Ω m² along a, 14.5 along c and 17.1 along b, with a harmonic mean of 14.7."]}, "run_times": {"this_property": ["r²SCAN+rVV10 single point with band energies, 16 runs (12 atoms, 180 k-points): from 18 s (bands at 118 k-points) to 77 s (bands at 1,065 k-points) on 16 vCPUs (AMD EPYC), summing to 13 min.", "BoltzTraP2, band interpolation and Boltzmann transport, 5 runs (12 atoms, 9 bands): from 7 s (54 irreducible k-points) to 31 s (1,924 irreducible k-points) on 4 vCPUs (AMD EPYC), summing to 72 s.", "BoltzTraP2, band interpolation and Boltzmann transport (12 atoms, 9 bands, 5,324 irreducible k-points): 1.8 min on 32 vCPUs (AMD EPYC).", "Together these used 4.6 vCPU-hours."]}}